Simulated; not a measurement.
{"formula": "PtSe2Br6", "space_group": "P-1", "property": "refractive index and optical absorption", "method": {"name": "r²SCAN+rVV10 by independent particles, moved to HSE06's gap, without excitons, local fields, phonons or spin–orbit coupling", "program": "dft", "known_error": "In our tests on three crystals of molecules or rare-gas atoms the refractive index was 6 to 9% too high, partly because their relaxed cells are denser than the measured ones."}, "notes": ["If p, d or f levels of Pt form a band edge, spin–orbit coupling mixes them, which can shrink the spread between polarisations.", "The onsets rest on HSE06's gap, which is too narrow in such crystals, and leave out excitons, which lower a real edge and so take back much of that error, or reverse it. In our two tests, that gap lay 0.3 and 0.4 eV above the measured edge of absorption.", "Coordinates of k are in the reciprocal axes of the conventional cell.", "The remaining notes are on the crystal's structure and ground state.", "With spin–orbit coupling a gap in r²SCAN+rVV10 is usually too narrow, so it needn't be nearer the real one than the gap without."], "caution": "Some of these results are doubtful; see the notes after them.", "values": {"refractive_index_at_long_wavelengths": 2.41, "electronic_permittivity": 5.81, "refractive_index_at_589_nm": 2.7, "refractive_index_at_589_nm_by_polarisation": {"at 45° from a": 2.27, "at 12° from c": 2.74, "at 32° from b": 3.03}, "birefringence_at_long_wavelengths": 0.481, "birefringence_at_589_nm": 0.762, "abbe_number": null, "onset_of_direct_absorption_at_1_per_μm_eV": 2.45, "onset_above_band_gap_eV": 0.02, "onset_of_direct_absorption_at_10_per_μm_eV": 2.66, "direct_absorption_at_589_nm_per_μm": 0, "efficiency_of_an_ideal_solar_cell_0.5_μm_thick_by_direct_absorption_percent": 13.3}, "structure": {"cell": {"a": 5.175, "b": 6.404, "c": 8.653, "alpha": 103.49, "beta": 96.69, "gamma": 100.3}, "sites": [["Pt", "1a", 0, 0, 0], ["Se", "2i", 0.3129, 0.2717, 0.2072], ["Br", "2i", 0.0621, 0.548, 0.2287], ["Br", "2i", 0.283, 0.1891, 0.4548], ["Br", "2i", 0.3244, 0.1037, 0.8321]], "relaxed_in": "r²SCAN+rVV10", "starting_structure": "a calculated one, made by putting other elements into a structure from the Materials Project or the Crystallography Open Database and relaxing it with the learned potential PET-OMat"}, "ground_state": {"method": "r²SCAN+rVV10", "program": "dft", "energy_above_hull_meV_per_atom": 60, "magnetic_order": "none"}, "notes_on_the_results": {"notes": ["Every transition is moved up by 0.81 eV, which makes the least direct gap 2.45 eV, as in HSE06. The band gap in HSE06 is 2.42 eV, and without phonons nothing is absorbed between the two.", "The transition across r²SCAN+rVV10's least direct gap, at the zone-boundary point k = (0, 0.5, −0.5), is allowed: its Kane energy 2|p|²/m is 1.85 eV, as a mean over polarisations.", "Some polarisation reaches 1 per μm at 2.45 eV, and at 2.82 eV all of them do, a spread of 0.38 eV. The first polarisation lies at 37° from a and the last at 56° from b, 89° apart.", "Up to 9 eV, the mean ε₂, smoothed by 0.1 eV, has peaks of 5.4 at 3.3 eV, 7.6 at 4.2 eV and 4.4 at 8.3 eV.", "The mean index rises by 0.4271 from 656 to 486 nm, for an Abbe number of 4.0, which doesn't count, since the crystal absorbs at or near those wavelengths.", "Sunlight (AM1.5G) offers 7.2 mA/cm² above the band gap of 2.42 eV, of which a film 500 nm thick on a mirror, with no reflection at its front, absorbs 6.8. With only the radiative loss of a perfect absorber with that gap, a film's efficiency would be 13.3%.", "Spin–orbit coupling, which is left out, narrows the least direct gap by 0.16 eV, and may move the onsets by as much.", "The remaining notes are on the crystal's structure and ground state.", "The crystal's relaxation moved far from the starting structure.", "In our tests on crystals of molecules, so narrow a gap in r²SCAN+rVV10 was typically 25 to 40% narrower than HSE06's."]}, "run_times": {"this_property": ["HSE06 single point with band energies (9 atoms, 45 k-points, bands at 11 k-points): 22 s on 16 vCPUs (Intel Xeon).", "r²SCAN+rVV10 single point with independent-particle optics (9 atoms, 72 k-points, 36-point k-mesh for the optics, 99 bands, k·p interpolation between the k-points): 87 s on 4 vCPUs (Intel Xeon).", "r²SCAN+rVV10 single point with independent-particle optics (9 atoms, 72 k-points, 1 k-point for the optics, 23 empty bands): 49 s on 4 vCPUs (Intel Xeon).", "Together these used 15 vCPU-minutes."]}}